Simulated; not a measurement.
{"formula": "Cs4KF5", "space_group": "I4/m", "property": "Bader charges", "method": {"name": "r²SCAN, with Bader's analysis of the density", "program": "our DFT code", "known_error": "In our tests on over 100 crystals, our DFT code's and VASP's mean charges of an element differed by 0.01 e in the median, and by about 0.3 e at most, in perchlorates, where our DFT code's match a calculation with all the electrons."}, "notes": ["A Bader charge is not an oxidation state: in a salt it's usually smaller, and in an alloy it also counts how the atoms share the space.", "Our own script averages the atoms' charges, and gives any maximum of the density on a bond between two like atoms of a non-metal or metalloid to those atoms.", "The remaining notes are on the crystal's structure and ground state.", "The gap of a halide in r²SCAN is typically 25 to 35% too narrow, by our tests."], "values": {"mean_charges_e": {"Cs": 0.89, "K": 0.88, "F": -0.89}, "mean_basin_volumes_Å3": {"Cs": 35.5, "K": 21.3, "F": 18.4}}, "structure": {"cell": {"a": 9.293, "c": 5.904}, "sites": [["Cs", "8h", 0.2015, 0.4024, 0], ["K", "2a", 0, 0, 0], ["F", "2b", 0, 0, 0.5], ["F", "8h", 0.0926, 0.7237, 0]], "relaxed_in": "r²SCAN", "starting_structure": "a calculated one from the Alexandria database"}, "ground_state": {"method": "r²SCAN", "program": "our DFT code", "energy_above_hull_meV_per_atom": 17, "magnetic_order": "none"}, "run_times": {"this_property": ["Our DFT code, r²SCAN single point with Bader charges (10 atoms, 160 k-points): 17 s on 4 vCPUs (Intel Xeon)."]}}